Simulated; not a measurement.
{"material": "amorphous B₆₃Si₁₉Al₁₈ oxide", "family": "silicate glasses and oxynitrides", "design": {"base": "B", "second": "Si", "second_percent": 19, "third": "Al", "third_percent": 18, "fourth": null, "fourth_percent": 0, "nitrogen": 0}, "nominal_atomic_percent": {"Al": 6.94, "B": 24.28, "O": 61.46, "Si": 7.32}, "method": "One cell of this glass, which learned potentials quenched from the melt and DFT then relaxed. One cell's values scatter about the glass's. Springs kept the hot anions from pairing. So fast a quench leaves more disorder than a real glass has, and the composition may really crystallise or unmix. VASP then calculated the cells in r²SCAN+rVV10 at one k-point, without spin. A cell counts as relaxed if no force is over 0.15 eV/Å. A learned potential proposes how the ions follow a strain or a field, and directions in which it slides are pinned. That can leave one cell's modulus a fifth too high. The moduli are Voigt's averages, an upper bound. Neighbours are counted within 1.32 times the cation's usual distance to its three nearest anions, and their means are over the cations. The mean bond length averages each kind of bond's median. The formation energy is from the elements' crystals and molecules, whose runs had their own cutoff and k-meshes, with no correction. The electrons' responses are plain r²SCAN's. The spectrum is of independent electrons on a finer mesh, with the empty bands raised by HSE06's shift. Tauc's line is fitted where α is 30,000 to 200,000 per cm, and no gap is given where it ends well below the cells' lowest transitions. The index is at 633 nm, from ε∞ in a finite field, with that spectrum's dispersion.", "check_against_measurements": {"summary": "Against measurements on dense films and bulk glasses of oxides and oxynitrides, this method's mean error, and its root-mean-square error in a change, were: density 1% low and 5% (45 cases); Young's modulus 18% low and 21% (29 cases); index 1% high and 3% (34 cases); dielectric constant κ 3% low and 37% (76 cases); Tauc gap 13% low and 23% (31 cases, and 1 with no value). Over amorphous materials of all sorts, they were 1% high and 2% for 50 bond lengths, and 1% high and 13% for 53 coordination numbers. No formation energy or thermal conductivity was compared.", "properties": {"density": {"bar": "met", "least_change_taken_as_resolved": "12%"}, "Young's modulus": {"bar": "missed, with an error in a change of 21% (23% among films), against a bar of 11% and 64% for predicting no change", "least_change_taken_as_resolved": "26%"}, "refractive index": {"bar": "missed, with an error in a change of 4.1% among films, against a bar of 3.5% and 19% for predicting no change", "least_change_taken_as_resolved": "7%"}, "dielectric constant κ": {"bar": "missed, with an error in a change of 37% (45% among films), against a bar of 15% and 90% for predicting no change", "least_change_taken_as_resolved": "57%"}, "Tauc gap": {"bar": "missed, with an error in a change of 23%, against a bar of 9% and 39% for predicting no change", "least_change_taken_as_resolved": "26%"}, "mean bond length": {"bar": "missed, with an error in a change of 2.7% among films, against a bar of 2% and 22% for predicting no change", "least_change_taken_as_resolved": "4%"}, "mean coordination number": {"bar": "missed, with an error in a change of 13% (15% among films), against a bar of 10% and 69% for predicting no change", "least_change_taken_as_resolved": "17%"}}}, "atoms_in_the_cell": {"Al": 7, "B": 25, "O": 64, "Si": 8}, "density_g_per_cm3": 2.041, "youngs_modulus_gpa": 41.309, "mean_coordination": 3.425, "mean_bond_length_angstrom": 1.523, "formation_energy_ev_per_atom": -2.694, "bulk_modulus_gpa": 28.382, "shear_modulus_gpa": 16.426, "failures": [], "structure_from_the_learned_potential": {"cubic_cell_side_angstrom": 11.117, "positions_angstrom": {"Al": [[3.142, 8.255, 5.244], [4.448, 8.813, 0.009], [0.935, 4.215, 8.974], [1.738, 2.229, 6.606], [6.359, 7.893, 6.388], [8.954, 6.913, 5.677], [6.359, 7.744, 9.577]], "B": [[6.174, 6.855, 1.166], [8.693, 7.45, 8.295], [0.281, 6.279, 10.743], [5.43, 5.186, 3.002], [10.642, 1.578, 3.647], [2.158, 1.522, 1.927], [9.412, 4.729, 0.059], [5.849, 2.604, 7.598], [3.727, 0.142, 6.862], [3.044, 4.473, 0.656], [7.282, 10.098, 10.597], [7.361, 1.293, 6.094], [5.807, 10.813, 5.368], [9.297, 10.821, 3.835], [8.619, 1.488, 2.43], [10.098, 5.537, 7.396], [1.543, 5.617, 2.448], [5.187, 6.131, 5.257], [7.715, 3.21, 0.964], [8.458, 0.912, 9.416], [0.577, 7.191, 4.888], [3.626, 3.562, 7.97], [1.286, 2.674, 11.034], [5.46, 4.0, 0.983], [8.913, 3.251, 9.302]], "O": [[5.155, 5.151, 4.355], [8.111, 7.778, 7.024], [8.483, 2.155, 10.022], [9.732, 2.174, 2.815], [4.496, 2.496, 7.806], [8.443, 0.207, 2.886], [6.591, 1.53, 7.214], [9.153, 3.139, 7.982], [8.898, 9.705, 4.524], [2.283, 3.305, 8.056], [1.81, 7.082, 5.105], [0.056, 4.782, 7.605], [2.351, 3.559, 11.065], [5.603, 8.434, 7.911], [6.328, 9.476, 5.221], [6.563, 3.62, 0.307], [1.377, 4.742, 3.467], [3.13, 8.634, 6.92], [2.646, 2.654, 2.579], [7.489, 0.053, 9.826], [3.676, 8.597, 9.607], [2.937, 9.29, 3.904], [6.229, 6.083, 9.065], [9.813, 6.667, 8.239], [4.566, 10.999, 5.749], [9.098, 4.468, 9.868], [7.532, 7.425, 4.733], [1.092, 5.68, 9.891], [2.485, 5.437, 1.462], [8.784, 4.051, 1.064], [7.226, 8.947, 2.601], [4.747, 7.409, 5.171], [10.489, 0.282, 4.09], [7.661, 2.027, 1.644], [5.695, 6.36, 2.354], [0.071, 1.87, 6.852], [0.503, 7.582, 0.052], [3.661, 9.388, 1.369], [5.347, 7.251, 0.155], [6.727, 0.652, 5.053], [5.477, 3.99, 2.379], [1.32, 1.637, 0.832], [9.767, 8.223, 1.917], [4.157, 10.711, 8.055], [9.305, 5.377, 6.286], [6.476, 3.797, 7.748], [0.588, 2.258, 4.058], [0.802, 6.769, 2.548], [0.407, 2.861, 10.038], [4.383, 4.485, 0.336], [5.938, 6.009, 6.463], [8.095, 7.927, 9.383], [2.481, 0.326, 2.448], [4.089, 4.846, 7.995], [7.532, 7.061, 0.976], [2.581, 0.745, 6.682], [9.277, 0.606, 8.367], [8.685, 1.523, 5.986], [10.369, 5.636, 0.35], [1.054, 9.302, 2.015], [10.453, 7.433, 4.908], [2.478, 3.226, 5.346], [6.075, 9.415, 10.473], [8.247, 9.673, 0.348]], "Si": [[4.048, 9.093, 8.139], [2.548, 9.823, 2.445], [5.681, 5.19, 7.923], [7.524, 8.95, 4.156], [1.856, 3.247, 3.885], [8.262, 8.457, 1.406], [9.685, 1.783, 7.282], [0.245, 7.982, 1.589]]}}, "structure_relaxed_by_dft": {"cubic_cell_side_angstrom": 11.158, "positions_angstrom": {"Al": [[3.178, 8.307, 5.256], [4.495, 8.836, 0.007], [0.941, 4.219, 8.995], [1.76, 2.208, 6.674], [6.4, 7.925, 6.397], [9.001, 6.91, 5.677], [6.387, 7.778, 9.592]], "B": [[6.241, 6.872, 1.168], [8.732, 7.452, 8.307], [0.298, 6.27, 10.805], [5.441, 5.201, 3.001], [10.602, 1.646, 3.678], [2.114, 1.52, 1.949], [9.432, 4.756, 0.052], [5.889, 2.617, 7.642], [3.777, 0.137, 6.906], [3.009, 4.51, 0.652], [7.322, 10.13, 10.635], [7.419, 1.296, 6.147], [5.868, 10.833, 5.401], [9.305, 10.878, 3.816], [8.588, 1.513, 2.425], [10.155, 5.538, 7.406], [1.551, 5.642, 2.501], [5.213, 6.165, 5.264], [7.697, 3.236, 0.936], [8.465, 0.95, 9.464], [0.598, 7.215, 4.872], [3.652, 3.564, 8.005], [1.256, 2.682, 11.089], [5.418, 4.041, 0.966], [8.934, 3.298, 9.326]], "O": [[5.184, 5.187, 4.36], [8.15, 7.774, 7.027], [8.455, 2.213, 10.039], [9.661, 2.232, 2.87], [4.532, 2.5, 7.86], [8.44, 0.217, 2.867], [6.634, 1.546, 7.255], [9.223, 3.165, 8.016], [8.932, 9.741, 4.495], [2.305, 3.302, 8.104], [1.832, 7.156, 5.116], [0.088, 4.797, 7.614], [2.324, 3.561, 11.15], [5.655, 8.478, 7.922], [6.374, 9.486, 5.217], [6.54, 3.679, 0.309], [1.425, 4.787, 3.544], [3.188, 8.685, 6.933], [2.579, 2.642, 2.63], [7.531, 0.069, 9.899], [3.742, 8.609, 9.635], [2.987, 9.339, 3.909], [6.214, 6.121, 9.088], [9.853, 6.665, 8.254], [4.635, 11.016, 5.809], [9.13, 4.516, 9.891], [7.582, 7.434, 4.734], [1.1, 5.664, 9.944], [2.452, 5.456, 1.482], [8.778, 4.069, 1.034], [7.273, 8.953, 2.591], [4.777, 7.445, 5.18], [10.482, 0.33, 4.089], [7.647, 2.038, 1.603], [5.772, 6.358, 2.351], [0.097, 1.842, 6.915], [0.536, 7.57, 0.086], [3.694, 9.414, 1.364], [5.41, 7.288, 0.165], [6.808, 0.619, 5.115], [5.402, 4.013, 2.363], [1.267, 1.65, 0.858], [9.827, 8.261, 1.916], [4.196, 10.749, 8.109], [9.349, 5.373, 6.299], [6.505, 3.824, 7.776], [0.494, 2.348, 4.086], [0.788, 6.79, 2.603], [0.396, 2.877, 10.069], [4.348, 4.538, 0.311], [5.956, 6.043, 6.482], [8.126, 7.932, 9.394], [2.474, 0.315, 2.428], [4.11, 4.852, 7.985], [7.603, 7.068, 0.974], [2.629, 0.741, 6.713], [9.301, 0.64, 8.425], [8.74, 1.548, 6.038], [10.411, 5.641, 0.362], [1.091, 9.309, 2.031], [10.507, 7.424, 4.929], [2.457, 3.198, 5.394], [6.111, 9.449, 10.498], [8.287, 9.678, 0.334]], "Si": [[4.099, 9.128, 8.168], [2.584, 9.857, 2.445], [5.701, 5.217, 7.936], [7.565, 8.957, 4.149], [1.818, 3.258, 3.939], [8.319, 8.471, 1.399], [9.744, 1.794, 7.329], [0.262, 8.001, 1.613]]}}, "run_times": ["melt and quench on the learned potential PET-MAD-S 1.6 (with VASP's single points, to correct its pressure), 6 runs (96 to 104 atoms): 7,959 to 12,277 s each on 4 vCPUs (AMD EPYC).", "r²SCAN+rVV10 relaxation in VASP, 6 runs (96 to 104 atoms): 219 to 1,748 s each on 16 vCPUs (AMD EPYC, Intel Xeon).", "r²SCAN response to a field in VASP, 4 runs (96 to 104 atoms): 715 to 1,468 s each on 16 vCPUs (AMD EPYC, Intel Xeon).", "r²SCAN response to a field in VASP (again, by damped steps, as the Born charges had missed their sum rule), 3 runs (96 to 104 atoms): 1,611 to 2,609 s each on 16 vCPUs (AMD EPYC).", "r²SCAN+rVV10 force constants in VASP, 4 runs (96 to 104 atoms): 628 to 853 s each on 16 vCPUs (AMD EPYC).", "r²SCAN+rVV10 elastic constants in VASP, with no result, 2 runs: 891 to 1,021 s each on 16 vCPUs (AMD EPYC).", "HSE06 levels in VASP, 4 runs (96 to 104 atoms): 135 to 267 s each on 16 vCPUs (AMD EPYC).", "r²SCAN optical spectrum in VASP, 4 runs (96 to 104 atoms): 331 to 729 s each on 16 vCPUs (AMD EPYC, Intel Xeon).", "r²SCAN+rVV10 elastic constants in VASP, 4 runs (96 to 104 atoms): 930 to 1,489 s each on 16 vCPUs (AMD EPYC, Intel Xeon)."]}